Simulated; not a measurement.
{"formula": "Ba2Ce3Se8", "space_group": "C2/m", "property": "band gap", "method": {"name": "HSE06, without phonons or spin–orbit coupling, but for the values that name the coupling", "program": "dft", "known_error": "In our three tests on gaps that end in an empty f level, HSE06 without spin–orbit coupling lay 0 to 1.1 eV above the measured optical gap."}, "notes": ["HSE06's band edges were sought on its k-mesh, at points where the ground state's bands lie at or near their edges, and where its own levels pointed to a narrower gap. So a place that symmetry doesn't fix is usually taken from those bands, and is only rough.", "Coordinates of k are in the reciprocal axes of the conventional cell.", "The remaining notes are on the crystal's structure and ground state.", "r²SCAN leaves the 4f electron of trivalent Ce at the Fermi level, which can make an insulator a metal. A partly filled 4f shell has several states in r²SCAN, and a calculation can end in one that is up to 0.1 eV per atom above the lowest."], "caution": "The crystal's structure or ground state is in some doubt; see the notes after the results.", "structure": {"cell": {"a": 15.254, "b": 8.614, "c": 7.304, "beta": 109.59}, "sites": [["Ba", "4i", 0.273, 0, 0.8377], ["Ce", "2a", 0, 0, 0], ["Ce", "4h", 0, 0.2576, 0.5], ["Se", "4i", 0.1048, 0, 0.408], ["Se", "4i", 0.3831, 0, 0.5274], ["Se", "8j", 0.1095, 0.2246, 0.8974]], "relaxed_in": "r²SCAN+rVV10", "starting_structure": "a calculated one from the Alexandria database"}, "values": {"band_gap_eV": 1.82, "gap_type": "indirect", "valence_top_at": "near k = (0, 0.47, 0.5)", "conduction_bottom_at": "zone-boundary point k = (0, 0, 0.5)", "least_direct_gap_eV": 1.87, "least_direct_gap_at": "near k = (0.37, 0, −0.4)", "band_gap_with_spin_orbit_eV": 1.73}, "ground_state": {"method": "r²SCAN+rVV10", "program": "dft", "energy_above_hull_meV_per_atom": 114, "band_gap_eV": 1.09, "magnetic_order": "none"}, "notes_on_the_results": {"notes": ["The gap with spin–orbit coupling is HSE06's, less the 0.09 eV that the coupling takes from the gap in r²SCAN on this structure.", "The remaining notes are on the crystal's structure and ground state.", "Its Ce comes out tetravalent, with no moment, which is doubtful in a compound without N, O, F or Cl: in our tests Ce was trivalent in all 30 such compounds that had a gap and a measured structure, though most of their formulas ask for that. So the real crystal, if it exists, may have moments on Ce, and then a narrower gap or none, whatever the method's usual error."]}, "run_times": {"this_property": ["HSE06 single point with band energies (13 atoms, 48 k-points, bands at 7 k-points): 9.2 min on 32 vCPUs (Intel Xeon).", "r²SCAN single point (13 atoms, 24 k-points): 19 s on 4 vCPUs (Intel Xeon).", "r²SCAN single point (13 atoms, 100 k-points): 16 s on 16 vCPUs (Intel Xeon).", "r²SCAN single point with band energies, 3 runs (13 atoms, 24 k-points): from 13 s (bands at 34 k-points) to 22 s (bands at 55 k-points) on 16 vCPUs (Intel Xeon), summing to 57 s.", "r²SCAN+SOC single point with band energies (13 atoms, 24 k-points, with a search for the band edges over many further k-points): 39 s on 16 vCPUs (Intel Xeon).", "Together these used 5.4 vCPU-hours.", "Of these, the runs added for a study of the band edges with spin–orbit coupling (methods run: r²SCAN, r²SCAN+SOC) used 31 vCPU-minutes.", "A calculation may also rest on runs that weren't added for it."]}}